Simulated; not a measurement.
{"formula": "K2LiInMo3O12", "space_group": "P2_1", "property": "spin–orbit splittings at the band edges", "method": {"name": "r²SCAN with spin–orbit coupling", "program": "dft", "known_error": "In our tests on 11 semiconductors with no atom heavier than tellurium, r²SCAN's split-off energies were typically 5% under the measured ones (in Carrier and Wei, arXiv:cond-mat/0403409), while its gaps are usually too narrow, and its spin splittings have had only one test against measurement (Sakano et al., arXiv:1205.3005)."}, "notes": ["The bands, and so the gap, were made self-consistent with spin–orbit coupling, with no atom moved.", "Coordinates of k are in the reciprocal axes of the conventional cell.", "The remaining notes are on the crystal's structure and ground state.", "In a wide-gap oxide of Ti, V, Nb, Ta, Mo or W, the gap in r²SCAN is typically 0 to 15% below the measured edge of absorption, by our tests."], "caution": "The crystal's structure or ground state is in some doubt; see the notes after the results.", "structure": {"cell": {"a": 7.009, "b": 9.278, "c": 10.191, "beta": 107.4}, "sites": [["K", "2a", 0.0941, -0.0567, 0.0927], ["K", "2a", 0.3351, 0.5, 0.7068], ["Li", "2a", 0.4546, 0.1503, 0.6298], ["In", "2a", 0.2238, 0.9072, 0.7604], ["Mo", "2a", 0.0709, 0.7145, 0.4256], ["Mo", "2a", 0.3021, 0.3285, 0.3119], ["Mo", "2a", 0.4513, 0.2176, 0.9545], ["O", "2a", 0.0322, 0.8749, 0.3343], ["O", "2a", 0.0633, 0.3974, 0.2095], ["O", "2a", 0.122, 0.7469, 0.6059], ["O", "2a", 0.1438, 0.0987, 0.6378], ["O", "2a", 0.2824, 0.6276, 0.4078], ["O", "2a", 0.2808, 0.3505, 0.9596], ["O", "2a", 0.3221, 0.3071, 0.4861], ["O", "2a", 0.3355, 0.727, 0.8946], ["O", "2a", 0.3331, 0.0432, 0.9399], ["O", "2a", 0.3293, 0.1594, 0.247], ["O", "2a", 0.4671, 0.7546, 0.1888], ["O", "2a", 0.4926, 0.9372, 0.7049]], "relaxed_in": "r²SCAN", "starting_structure": "a measured one from the Crystallography Open Database"}, "values": {"r²SCAN_gap_without_the_coupling_eV": 4.25, "r²SCAN_gap_with_the_coupling_eV": 4.25, "valence_top_at": "near k = (0.46, 0, −0.38)", "conduction_bottom_at": "Γ", "valence_spin_splitting_meV": 2, "valence_spin_splitting_coefficient_α_eV_Å": "under 0.05", "conduction_spin_splitting_meV": 0, "conduction_spin_splitting_coefficient_α_eV_Å": "under 0.05"}, "ground_state": {"method": "r²SCAN", "program": "dft", "energy_above_hull_meV_per_atom": 0, "magnetic_order": "none"}, "notes_on_the_results": {"notes": ["Without the coupling, neither edge is a threefold level that lies clear of the other bands, so no split-off energy is given.", "Spins at the valence edge: the band's two branches lie 1.9 meV apart. The edge lies 0.079 Å⁻¹ from the zone-boundary point k = (0.5, 0, −0.5), where time reversal makes them meet, and under 1 meV higher than the band there. Near that point they have no splitting that is linear in k, or one with a coefficient under 0.05 eV Å. The fit gives about 0.018, which is too small to be resolved here.", "Spins at the conduction edge: the band's two branches lie within 1 meV of each other. Near Γ they have no splitting that is linear in k, or one with a coefficient under 0.05 eV Å. The fit gives about 0.030, which is too small to be resolved here.", "The remaining notes are on the crystal's structure and ground state.", "The crystal's relaxation moved far from the starting structure."]}, "run_times": {"this_property": ["r²SCAN+SOC single point with band energies (38 atoms, 20 k-points, with a search for the band edges over many further k-points): 4.2 min on 16 vCPUs (AMD EPYC)."]}}